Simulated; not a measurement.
{"formula": "Ti4FeRu", "space_group": "Amm2", "property": "relaxed structure and formation energy", "method": {"name": "r²SCAN", "program": "our DFT code", "known_error": "On magnetic metals in our tests, it missed measured formation enthalpies by 0.08 eV per atom and volumes by 2% on average. Its competing phases and elements may have used any of our builds. Put on one zero, their energies agreed within 0.13 meV per atom in nine of ten, but about one magnetic run in fifty ended in another state."}, "notes": ["A learned potential took the relaxation's first steps, and DFT finished it. No distortion of lower symmetry was looked for, except any that an order of spins or orbitals brings, so the crystal may be unstable against one.", "The hull is built from a list of measured and predicted phases of these elements, in the same method. Most of those were relaxed by a learned potential and then loosely by DFT, which in a few left the potential's cell as it was.", "In our tests the cohesive energies of 22 transition metals missed by 0.4 eV per atom on average, and a compound carries its elements' errors in proportion.", "The states at the Fermi level are averaged over about 0.1 eV.", "A label such as Ti1 counts that element's sites, in the structure's order.", "The formation energy is relative to ω-Ti (lower in r²SCAN than its usual form), ferromagnetic bcc Fe and hcp Ru.", "Our list of phases has no other structure of this formula, so none was compared.", "r²SCAN puts the magnetic metals Cr, Fe and Co too low in energy beside many of their compounds, so one that has been made can seem unstable, most of all where that element is among its competing phases. In our tests, the formation energies of CoSb, Co₂P, Zr₂Co, HfCo₂, FeGe, FeSi and Cr₃Si lay about 0.1 to 0.2 eV per atom above measured ones, but those of Pt's alloys with Cr or Fe (CrPt₃, FePt, FePt₃ and Fe₃Pt) lay about as far below.", "r²SCAN can give a metal moments that are too large, or that the real one lacks, and can choose the wrong order."], "caution": "Some of these results are doubtful; see the notes after them.", "structure": {"cell": {"a": 4.393, "b": 3.075, "c": 13.169}, "sites": [["Ti", "2a", 0, 0, 0], ["Ti", "2a", 0, 0, 0.3075], ["Ti", "2b", 0.5, 0, 0.1502], ["Ti", "2b", 0.5, 0, 0.4663], ["Fe", "2a", 0, 0, 0.6505], ["Ru", "2b", 0.5, 0, 0.81]], "relaxed_in": "r²SCAN", "before_relaxation": {"source": "a calculated one from the Open Quantum Materials Database", "space_group": "Amm2", "cell": {"a": 4.404, "b": 3.054, "c": 13.138}, "sites": [["Ti", "2a", 0, 0, 0], ["Ti", "2a", 0, 0, 0.3092], ["Ti", "2b", 0.5, 0, 0.1518], ["Ti", "2b", 0.5, 0, 0.4712], ["Fe", "2a", 0, 0, 0.6513], ["Ru", "2b", 0.5, 0, 0.8121]]}}, "values": {"formation_energy_eV_per_atom": -0.337, "energy_above_hull_meV_per_atom": 28, "cohesive_energy_eV_per_atom": 5.29, "band_gap_eV": 0.0, "states_at_fermi_level_per_eV_per_atom": 0.72, "unenhanced_sommerfeld_coefficient_mJ_per_K2_per_mol_of_atoms": 1.71, "density_g_per_cm3": 6.51, "volume_Å3_per_atom": 14.82, "magnetic_order": "antiferromagnetic", "kind_of_order_is_decided_in_this_method": false, "net_moment_μB_per_formula_unit": 0.0, "dimensions_of_bonding": 3, "is_polar": true, "nearest_neighbours_Å": {"Ti–Fe": 2.51, "Ti–Ru": 2.57}, "neighbours": {"Ti1": "2 Fe at 2.51 Å, 10 Ti at 2.72 to 3.07 Å and 2 Ru at 3.33 Å", "Ti2": "2 Fe at 2.58 Å, 4 Ru at 2.68 Å and 8 Ti at 2.97 to 3.07 Å", "Ti3": "2 Ru at 2.61 Å, 4 Fe at 2.68 Å and 8 Ti at 2.87 to 3.07 Å", "Ti4": "2 Ru at 2.57 Å and 10 Ti at 2.72 to 3.07 Å", "Fe": "8 Ti (2 at 2.51, 2 at 2.58 and 4 at 2.68 Å) and 2 Ru at 3.04 Å", "Ru": "10 Ti (8 at 2.57 to 2.68 and 2 at 3.33 Å), 2 Fe at 3.04 Å and 2 Ru at 3.07 Å"}, "shortest_distances_of_other_pairs_Å": {"Fe–Fe": 3.07}, "lowest_mixture_of_other_formulas": [{"formula": "Ti4Ru", "space_group": "R-3m", "share_of_atoms": 0.5, "formation_energy_eV_per_atom": -0.348, "structure_is_by_analogy": true}, {"formula": "TiFe", "space_group": "Pm-3m", "share_of_atoms": 0.333, "formation_energy_eV_per_atom": -0.228, "structure_is_from": "the Materials Project"}, {"formula": "Ti3Ru2", "space_group": "I4/mmm", "share_of_atoms": 0.167, "formation_energy_eV_per_atom": -0.688, "structure_is_from": "our own calculations"}], "energy_above_that_mixture_meV_per_atom": 28}, "repeats": [{"of": "relaxation and ground state", "report": ["VASP relaxed Ti₄FeRu again in r²SCAN, from our DFT code's structure but with its own starting spins, with VASP's own PAW files and energies of the elements. Our DFT code's values are in brackets.", "It has space group Amm2, with a = 4.394 Å (4.393 Å), b = 3.075 Å (3.075 Å), c = 13.166 Å (13.169 Å), and no atom shifted by more than 0.004 Å within the cell.", "Formation energy: −0.338 eV per atom (−0.337).", "Volume: 14.83 Å³ per atom (14.82).", "Gap: 0.00 eV (0.00).", "Net moment: 0.00 μB per formula unit (0.00).", "Largest site moment: 1.27 μB (1.26).", "Magnetism: undecided, since the lowest states are too close to rank with confidence. One has a net moment of 0.4 μB per formula unit, and the results here are for another, which is antiferromagnetic, with no net moment. Spins are parallel out to 6.15 Å, and opposed in all of the Fe–Fe pairs at 6.76 Å and in none at 7.56 Å. The spins form alternating (001) layers, 6.6 Å apart. The moments within atomic spheres, whose radii are about 0.4 of each atom's shortest bond and so grow with it, are Ti1 ±0.29, Ti2 ±0.25, Ti3 ±0.40, Ti4 ±0.13, Fe ±1.27, Ru ±0.07 μB.", "This is the lowest state found from 16 collinear starts. On the structure relaxed from parallel spins, rougher runs with fewer k-points give the states these energies in meV per Fe, by the share of Fe–Fe pairs that are opposed: this order (none at 3.07 Å, none at 4.39 Å and all at 6.77 Å), −4.2; none at 3.07 Å, none at 4.39 Å and half at 6.77 Å, −0.9; parallel on Fe, 0; none at 3.07 Å, half at 4.39 Å and half at 6.77 Å, +9.2; all at 3.07 Å, all at 4.39 Å and half at 6.77 Å (0.5 μB on Fe), +32. With each relaxed and with the full k-points, this state lies 4.8 meV per Fe below the state whose large Fe spins are parallel. The list leaves out further states, from +18.1 up."], "run_times": {"this_calculation": ["The learned potential PET-OMat, finite-difference Hessian to precondition DFT's relaxation, 5 runs: from 8 s (12 atoms) to 24 s (6 atoms) on 4 vCPUs, summing to 72 s."]}}], "notes_on_the_results": {"notes": ["The relaxed crystal is itself among the listed phases, one from OQMD.", "The magnetic order is undecided, since the lowest states are too close to rank with confidence."]}, "run_times": {"relaxation_and_ground_state": ["The learned potential PET-OMat, first guess at the structure, which DFT may not use (6 atoms): 8 s on 4 vCPUs (Intel Xeon).", "Our DFT code, r²SCAN single point, 4 runs (6 atoms, spin-polarised): from 41 s (144 k-points) to 2.6 min (560 k-points, light settings) on 4 vCPUs (AMD EPYC), summing to 5.6 min.", "Our DFT code, r²SCAN single point (12 atoms, 280 k-points, spin-polarised, light settings): 2.9 min on 16 vCPUs (AMD EPYC).", "Our DFT code, r²SCAN relaxation, 3 runs (spin-polarised): from 20 s (6 atoms, 360 k-points, 7 steps) to 36 s (12 atoms, 486 k-points, 4 steps) on 16 vCPUs (AMD EPYC), summing to 77 s.", "Our DFT code, r²SCAN single point, 10 runs (6 atoms): from 12 s (560 k-points, light settings) to 55 s (972 k-points, spin-polarised) on 4 vCPUs (AMD EPYC), summing to 5.5 min.", "Our DFT code, r²SCAN single point, 11 runs (spin-polarised): from 17 s (12 atoms, 270 k-points, light settings) to 2.4 min (24 atoms, 200 k-points, light settings) on 16 vCPUs (AMD EPYC), summing to 8.1 min.", "Our DFT code, r²SCAN single point with band energies (12 atoms, 486 k-points, bands at 219 k-points, spin-polarised): 59 s on 16 vCPUs (AMD EPYC).", "Together these used 4.3 vCPU-hours."]}}